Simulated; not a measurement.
{"formula": "Ti3Nb2In", "space_group": "P4/mmm", "property": "Bader charges", "method": {"name": "r²SCAN, with Bader's analysis of the density", "program": "our DFT code", "known_error": "In our tests on over 100 crystals, our DFT code's and VASP's mean charges of an element differed by 0.01 e in the median, and by about 0.3 e at most, in perchlorates, where our DFT code's match a calculation with all the electrons."}, "notes": ["A Bader charge is not an oxidation state: in a salt it's usually smaller, and in an alloy it also counts how the atoms share the space.", "Our own script averages the atoms' charges, and gives any maximum of the density on a bond between two like atoms of a non-metal or metalloid to those atoms.", "Electrons between the atoms, as in an electride, count as an atom's unless the density has a maximum there.", "The remaining notes are on the crystal's structure and ground state.", "r²SCAN can give a metal moments that are too large, or that the real one lacks, and can choose the wrong order."], "values": {"mean_charges_e": {"Ti": 0.8, "Nb": -0.73, "In": -0.94}, "mean_basin_volumes_Å3": {"Ti": 13.1, "Nb": 22.6, "In": 25.3}}, "structure": {"cell": {"a": 3.345, "c": 9.814}, "sites": [["Ti", "1a", 0, 0, 0], ["Ti", "2g", 0, 0, 0.3175], ["Nb", "2h", 0.5, 0.5, 0.1647], ["In", "1d", 0.5, 0.5, 0.5]], "relaxed_in": "r²SCAN", "starting_structure": "a calculated one from the Alexandria database"}, "ground_state": {"method": "r²SCAN", "program": "our DFT code", "energy_above_hull_meV_per_atom": 39, "magnetic_order": "antiferromagnetic"}, "run_times": {"this_property": ["Our DFT code, r²SCAN single point with Bader charges (12 atoms, 512 k-points, spin-polarised): 26 s on 16 vCPUs (AMD EPYC)."]}}